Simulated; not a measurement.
{"film": "Ru", "face": "Ru(0001)", "precursor": "Ru(acac)2(CO)2", "co_reactants": ["NH3", "H2"], "abbreviations": {"Hacac": "acetylacetone (enol), C5H8O2", "acac": "acetylacetonate, C5H7O2"}, "about": "A calculated cycle of thermal atomic layer deposition (ALD), in growth on one face of the film itself, so it says nothing of nucleation on another material. Its values are calculated, and use a measurement only where they say so. The precursor and the process may never have been tried, and volatility wasn't calculated. * marks an adsorbed species, (g) a gas and (s) a solid. Formulas show which atoms are joined, and no multiple bonds.", "caveat": "In rev-vdW-DF2's tests of this slab with Cl, CO and an adatom, a finer k-mesh than the energies' moved an energy of adsorption by up to 0.01 eV (0.5%), a wider cell (where the site was the same) by 0.01 eV (0.6%), and more held layers by 0.07 eV (3.3%), where the percentages are of those energies' mean size.", "series": ["Thermal ALD on Ru(0001) with NH3 and then H2, in which the metal's precursor changes", "Thermal ALD on Ru(0001) from Ru(acac)2(CO)2, in which the co-reactant changes", "Thermal ALD from Ru(acac)2(CO)2 and NH3 and then H2, in which the film or its face changes"], "conditions": "Ru(acac)2(CO)2 at 10 Pa for 2 s, then NH3 at 100 Pa for 10 s, then H2 at 100 Pa for 10 s, each followed by 5 s in vacuum.", "method": {"slab": "The slab was cut from the crystal at rev-vdW-DF2's lattice (a = 2.711, c = 4.276 Å), and is 6.4 Å thick, with its lowest 50% of atoms held.", "dft": "Plane-wave PAW DFT in our DFT code. Each adsorbed fragment and each step was calculated alone on a slab about 11 to 14 Å wide. Learned potentials proposed poses and paths, and rev-vdW-DF2 gave the structures and the adsorbates' harmonic vibrations. r²SCAN+rVV10, optB88-vdW and RPBE are single points on those. optB88-vdW is close kin to rev-vdW-DF2, so their agreement shows little. RPBE has no dispersion, and can leave a molecule unbound on those structures, which acts as a false barrier to its landing, so its kinetics means little for bulky precursors.", "network": "The steps were listed by rule: the loss of each ligand, the scissions of small fragments, chosen transfers of H and of ligands, and the ways to volatile products. A step outside that list may be faster. A metal complex or silane that any of our cycles doses is taken only in the pose in which it lands, even where a step makes it on the face. Some have a form that is lower by 0.2 to about 2 eV, so such a step can be far too slow. A larger ligand breaks down only by the one or two routes that a rough search with the learned potential PET-MAD found easiest, and takes H in one order. That choice matters: for one Ru precursor, adding other cycles' carbon fragments cut the growth 7 to 600 times, and the precursor's own deposition thousands of times.", "rates": "Harmonic transition-state theory, on the adsorbates' own modes less a saddle's lowest, with those under 50 cm⁻¹ raised to that, and ideal gases with their full entropy. There's no tunnelling, and equivalent paths count once. Diffusion and a molecule's landing in its adsorbed state are assumed to have no barrier. An atom joins or leaves a solid, with no barrier, as a bare adatom. On a flat face a lone one usually lies well above the solid, so the last ligand may leave more easily at a real step or island. A metal atom can also do so with one of the face's O, as at a kink, and in a further run with one halogen. Either can give etching, which may or may not be real. Where DFT's layers of a compound film's own elements, or of Al or Zn, gather into islands, atoms also pass straight between those and the solids, which can speed etching as well as growth, though a step's values are a lone adatom's. Other atoms first have to leave theirs.", "simulation": "Our own mean-field rate equations, with 15 sites a nm² and nothing fitted to measurements, ran from the clean face for up to 100 cycles. Residues can go on building up for thousands, so even a growth that isn't marked as still changing may later fall, or stop. By-products never return, one with a metal, Si or B but no C or H leaves no faster than its vapour pressure in that functional allows (where it isn't also a reactant, and the calculated solids and 100 Pa of O2 can make it up; RPBE's is often many powers of ten above the others', and can give false etching), and the face keeps its structure. In a cycle, residues stay on top and block the face, and a solid that their chemical potentials favour is only noted. The precursor was also run by itself, on the steps that all its cycles on this face share, and once more with its metal's carbides, nitrides, oxides and phosphides free to grow and one atomic layer of the film within reach. Any carbon of its own can also become graphite, with no barrier, in a third such run, and in no other. In those three its own O, and its N except on a nitride, are crowded as its other fragments are. No other solid has a surface of its own, so the model can miss the growth of an oxide that ends a real window. The cycles ended sooner only where they repeated exactly, or were very slow to integrate. Any others are marked as still changing if their deposit varied by over 5% plus 0.005 atoms a nm² in the last 30, unless they swing. A swing's mean can depend on the time steps. Bare foreign adatoms that are under 1e-20 a site name no solid, unless the face also holds islands of them, or bare carbon chains.", "crowding": "A fragment's binding weakens as in DFT's layers of it, or of one with the same two or more atoms other than H, and steeply beyond the densest, which a small cell can make too sharp for a large ligand. Any other, and NH3, is raised by the layer's spreading pressure times its van der Waals footprint, and if it's volatile by at most its binding. Any attraction in DFT's layers is left out, unless single atoms gather into islands. A gas with a calculated vapour pressure counts as volatile above 1e-4 Pa, a sharp switch that can itself start or stop the growth. Only this cycle's own layers lend their curves, so another cycle on this face may crowd the same fragment differently. A molecule that may lie on top of the layer takes almost no room, so one that evaporates slowly can pile up past a layer. A metal complex's saddle is raised as its reactants are, and any other by the mean of its two sides. There are no hydrogen bonds between unlike species, so NH3 and H2O are hindered too much. In 5678 of our rev-vdW-DF2 calculations of a fragment or a saddle in a layer of another, made after this rule was chosen, the mean rise was 0.52 eV, and 0.80 eV by this rule, whose mean error was 0.50 eV (77% of the rises' mean size). 40% of those layers were of O, CO, Cl or F, and 75% on pure metals. A full layer can jam, since a step's products need their whole size in it, which can give a false lack of growth. Growth can be very sensitive to those sizes: making one residue 7% smaller cut one cycle's a hundredfold, and giving fragments that differ only in H their own sizes, in place of one, moved some onsets by over 200 K, in several functionals alike. The model also assumes that H crowds only H, that bare metal atoms crowd only each other, that a co-reactant's own O, N, halogen, Si, B, Al or Zn species crowd only each other (but for O beside a halide or oxide precursor), and that all the rest crowd each other. In DFT's layers those groups do crowd each other. The assumption stands in for a real layer's defects and for reactions on top of it, so the groups' amounts can add up to more than a real face holds. One further run has a single group. Where a layer was calculated in two cells, and its lone fragment binds more strongly in the wider one than in the narrower, that gain is left out, as is any smaller repulsion."}, "checks_against_measurements": ["This model missed our pass mark against published processes (70% of each outcome right, and temperatures within 50 K, better than guessing their median and 75% in order). So did an earlier version, whose cases guided its changes. It ran at its own doses, on flat faces, and is fitted to no case, but wasn't built blind to any. Growth counted, self-limited or not, at any temperature that the paper tried, unless one foreign solid stayed favoured. The figures are rev-vdW-DF2's. Its new cases are too few for a pass. Of 6 processes that grew the metal, it grew it in 3, but all of those are just old cases with one more dose. In 6 that grew an oxide or a nitride, it grew no metal, but nothing else either. For 7 precursors, its temperatures of decomposition were a mean 219 K from the published ones (42% of the absolute temperature; +162 K with its sign), or 120 K (23%; +40 K) if their carbon can become graphite, against 85 K for guessing their median. Many of the published ones are only upper bounds, and one is disputed. On the old cases, which are no test of the changes, it grew the metal in 19 of the 24 that did (RPBE in 4, and rev-vdW-DF2 in 2 if every adsorbate crowds every other), and wrongly in 3 of the 11 that didn't. It was off by 78 K (16%; +58 K) in 18 lowest reported temperatures of growth, against 47 K for guessing, and by 267 K (50%; +255 K) in 8 of decomposition, or 126 K (24%; +37 K) with graphite, against 86 K. Temperatures outside 50 to 650 °C count as those ends, and without graphite 9 of the 15 precursors didn't decompose below 650 °C. Most of the processes that grew the metal burn the ligands of Ru, Rh or Ir, and none confirms the model's growth from a chloride, or of a silicide or an aluminide.", "Against the tabulated enthalpies of 26 whole reactions of 12 precursors (halides, carbonyls and RuO₄), for each molecule of precursor, the mean absolute error was 1.57 eV (47% of the mean size) in rev-vdW-DF2, 1.59 (47%) in r²SCAN+rVV10, 1.94 (57%) in optB88-vdW and 1.76 (52%) in RPBE. Every one was too far uphill in every method, so the methods' spread doesn't show this error. VASP repeated three of them in all but RPBE, and was a further 0.05 to 0.36 eV uphill (2% to 13% of the error). In rev-vdW-DF2, 93 differences between them of over 0.3 eV (5.1 on average) were 15% off, and 95% had the right sign. So rev-vdW-DF2 missed our pass mark (0.5 eV and 15%). For 3 that burn two precursors' ligands, the mean absolute error was 5.53 eV (8.9% of the mean size) in rev-vdW-DF2, 4.46 (7.1%) in r²SCAN+rVV10, 5.67 (9.1%) in optB88-vdW and 4.88 (7.8%) in RPBE. So rev-vdW-DF2 missed our pass mark (the same).", "Against 15 barriers of small molecules on Ru, Rh, Ir and NiAl, derived from measurements (three are those of functionals that match molecular beams, one of them RPBE), the mean absolute error was 0.41 eV (46% of the mean size) in rev-vdW-DF2, 0.50 (55%) in r²SCAN+rVV10, 0.35 (39%) in optB88-vdW and 0.16 (18%) in RPBE. On average rev-vdW-DF2 put the 7 from the gas 0.56 eV (77%) too low, the 5 splittings on the surface 0.29 eV (31%) too low and the 3 recombinations 0.28 eV (22%) too high. In rev-vdW-DF2, 29 differences between them of over 0.2 eV (0.87 on average) were 58% off, and 86% had the right sign. So rev-vdW-DF2 missed our pass mark (0.2 eV and 25%, with differences under 50% off and 85% right in sign). RPBE met it. Trends between faces are barely tested. No measured case had a halogen, a precursor or a large ligand, or was on Mo or a silicide.", "Against 9 binding energies of H, O and small molecules on Ru, Rh and Ir, derived from measurements, the mean absolute error was 0.33 eV (29% of the mean size) in rev-vdW-DF2, 0.49 (43%) in r²SCAN+rVV10, 0.33 (29%) in optB88-vdW and 0.29 (25%) in RPBE. In rev-vdW-DF2, all of them were too strong. RPBE's error is mostly that of NH₃ and two alkanes, which it binds too weakly or not at all. In rev-vdW-DF2, 7 differences between them of over 0.2 eV (0.61 on average) were 25% off, and 100% had the right sign. So rev-vdW-DF2 missed our pass mark (0.2 eV and 25%, with differences under 50% off and 85% right in sign). Trends between faces are barely tested. No measured case had a halogen, a precursor or a large ligand, or was on Mo or a compound."], "this_network": {"fragments": 72, "steps": {"with a saddle": 111, "with no saddle on their lowest proposed path": 3, "with an estimated top": 1}, "layers": 17}, "how_steps_are_given": "Each functional's list is the reaction energy and the barrier (electronic, in eV), and log10 of the rate constant per second at 200, 300 and 400 °C. All are for the bare face, and count from reactants that lie apart, so crowding changes them. A rate is the constant times each reactant's coverage, and a landing's is for one site at its dose's pressure. The bonds and the prefactor are rev-vdW-DF2's, and the prefactor goes with the electronic barrier at 300 °C. The lists of fastest steps rank only scissions, chosen transfers and desorption, and not additions or most other reverse steps, which may be faster.", "cycle": {"simulation": "rev-vdW-DF2's at 400 °C", "outcome": "self-limited growth", "its last cycle's balance for each Ru atom, to two figures, without traces but with side reactions, which an endless supply of gas can make huge": "Ru(acac)2(CO)2(g) + 6.6 NH3(g) → Ru(s) + 6 HCN(g) + 6 CO(g) + 14 H2(g) + 0.28 N2(g)", "route": "One closed route along that cycle's net flows, for one unit of Ru. Others run beside it, so its net reaction needn't be the balance. On balance this route takes up no H2.", "net": {"reaction": "Ru(acac)2(CO)2(g) + 6 NH3(g) → Ru(s) + 6 HCN(g) + 6 CO(g) + 13 H2(g)", "electronic energy, and free energy at 200, 300 and 400 °C with each gas at 1 bar, in eV": {"rev-vdW-DF2": [21.36, 6.08, 3.6, 1.09], "r²SCAN+rVV10": [23.74, 8.45, 5.97, 3.47], "optB88-vdW": [20.59, 5.31, 2.82, 0.32], "RPBE": [19.05, 3.77, 1.29, -1.22]}, "agreement": "The functionals agree on the sign at 300 °C, where they differ by up to 4.68 eV, or 137% of its mean size.", "by_other_methods": {"about": "Enthalpy at 298 K, partly from measurement. The gases and the solid's free atoms are in each method, in Gaussians, with rev-vdW-DF2's vibrations. The atoms condense by their elements' measured enthalpies of sublimation (CRC Handbook, 2000), and a compound forms from its elements in rev-vdW-DF2. It has no spin–orbit coupling, whose lowering of a heavy atom would put deposition further downhill. No rate or simulation uses it. Against the tabulated enthalpies of 12 reductions of gaseous halides and oxides by H₂, the mean absolute error was 0.46 eV (20% of the mean size) in ωB97M-V, 0.55 (23%) in ωB97M(2) and 0.35 (15%) in CCSD(T). So ωB97M-V missed our pass mark (0.5 eV and 15%). On the 26 reactions by which the slabs' methods were checked, the mean absolute error was 0.72 eV (21% of the mean size) in ωB97M-V, 0.85 (25%) in ωB97M(2) and 0.32 (9.4%) in CCSD(T). On the 3 that burn ligands, the mean absolute error was 1.68 eV (2.7% of the mean size) in ωB97M-V, 1.68 (2.7%) in ωB97M(2) and 0.32 (2.1%) in CCSD(T) (on the 1 that gave a value). No scored case had Rh or Ir.", "enthalpy_at_25_°C_eV": {"CCSD(T)": 15.33, "ωB97M-V": 16.28, "ωB97M(2)": 16.26}}}, "doses": [{"dose": "Ru(acac)2(CO)2", "sum": "Ru(acac)2(CO)2(g) → Ru(s) + 6 CO(g) + 7 H2(g) + 2 C2* + 2 C*", "steps": [{"step": "Ru(acac)2(CO)2(g) → Ru(acac)2(CO)2*", "rev-vdW-DF2": [-2.88, 0.0, 3.6, 3.6, 3.6], "r²SCAN+rVV10": [-3.7, 0.0, 3.6, 3.6, 3.6], "optB88-vdW": [-2.76, 0.0, 3.6, 3.6, 3.6], "RPBE": [0.52, 0.52, -9.6, -8.7, -8.1]}, {"step": "Ru(acac)2(CO)2* → Ru(CH3C(O)CHC(CH2)O)(acac)(CO)2* + H*", "rev-vdW-DF2": [-1.63, 0.04, 13.0, 13.1, 13.1], "r²SCAN+rVV10": [-1.8, 0.05, 13.0, 13.1, 13.1], "optB88-vdW": [-1.52, 0.07, 13.0, 13.0, 13.0], "RPBE": [-0.78, 0.06, 13.0, 13.0, 13.1], "bonds_at_the_saddle": "C–H 1.41 Å", "log10_prefactor": 13.4}, {"step": "Ru(CH3C(O)CHC(CH2)O)(acac)(CO)2* → Ru(acac)(CO)2* + CH3C(O)CHC(CH2)O*", "note": "Its lowest proposed path had no saddle. Any further barrier is the height of a pose on that path over the lowest one.", "rev-vdW-DF2": [-0.63, 0.51, 7.4, 8.4, 9.0], "r²SCAN+rVV10": [-0.58, 0.58, 6.7, 7.7, 8.5], "optB88-vdW": [-0.45, 0.52, 7.3, 8.3, 8.9], "RPBE": [-0.52, 0.57, 6.7, 7.8, 8.5], "log10_prefactor": 12.8}, {"step": "Ru(acac)(CO)2* → Ru(acac)(CO)* + CO*", "rev-vdW-DF2": [0.14, 0.37, 10.6, 11.3, 11.9], "r²SCAN+rVV10": [0.18, 0.37, 10.5, 11.3, 11.8], "optB88-vdW": [-0.04, 0.27, 11.5, 12.1, 12.5], "RPBE": [-0.89, 0.07, 13.0, 13.1, 13.1], "bonds_at_the_saddle": "Ru–C 2.89 Å", "log10_prefactor": 14.5}, {"step": "Ru(acac)(CO)* → Ru(acac)* + CO*", "rev-vdW-DF2": [0.16, 0.18, 10.5, 10.7, 10.9], "r²SCAN+rVV10": [0.18, 0.18, 11.6, 11.6, 11.6], "optB88-vdW": [0.14, 0.27, 9.5, 9.9, 10.2], "RPBE": [0.0, 0.83, 3.6, 5.0, 6.0], "bonds_at_the_saddle": "Ru–C 2.34 Å", "log10_prefactor": 12.3}, {"step": "Ru(acac)* → Ru(CH3C(O)CHC(CH2)O)* + H*", "rev-vdW-DF2": [-0.72, 0.23, 10.7, 10.9, 11.0], "r²SCAN+rVV10": [-0.91, 0.08, 12.4, 12.2, 12.1], "optB88-vdW": [-0.56, 0.43, 8.6, 9.2, 9.5], "RPBE": [0.11, 1.06, 1.9, 3.6, 4.8], "bonds_at_the_saddle": "C–H 1.39 Å", "log10_prefactor": 12.9}, {"step": "Ru(CH3C(O)CHC(CH2)O)* → Ru* + CH3C(O)CHC(CH2)O*", "rev-vdW-DF2": [-0.05, 0.51, 7.1, 8.0, 8.7], "r²SCAN+rVV10": [-0.1, 0.51, 7.1, 8.0, 8.7], "optB88-vdW": [0.04, 0.51, 7.1, 8.0, 8.7], "RPBE": [0.18, 0.55, 6.7, 7.7, 8.4], "bonds_at_the_saddle": "Ru–O 2.33 Å", "log10_prefactor": 12.5}, {"step": "CH3C(O)CHC(CH2)O* → CH2C(O)CHC(CH2)O* + H*", "times": "2", "rev-vdW-DF2": [-0.6, 0.17, 11.9, 12.1, 12.2], "r²SCAN+rVV10": [-0.65, 0.18, 11.8, 12.0, 12.1], "optB88-vdW": [-0.53, 0.25, 11.0, 11.3, 11.5], "RPBE": [-0.47, 0.27, 10.9, 11.2, 11.4], "bonds_at_the_saddle": "C–H 1.44 Å", "log10_prefactor": 13.5}, {"step": "CH2C(O)CHC(CH2)O* → CH2C(O)CHC(CH)O* + H*", "times": "2", "rev-vdW-DF2": [0.43, 0.96, 4.6, 6.2, 7.2], "r²SCAN+rVV10": [0.42, 0.98, 4.4, 6.0, 7.1], "optB88-vdW": [0.56, 1.09, 3.3, 5.0, 6.3], "RPBE": [0.59, 1.13, 2.9, 4.7, 6.0], "bonds_at_the_saddle": "C–H 1.65 Å", "log10_prefactor": 14.6}, {"step": "CH2C(O)CHC(CH)O* → CH2C(O)CHC(C)O* + H*", "times": "2", "rev-vdW-DF2": [-0.2, 0.45, 9.4, 10.1, 10.6], "r²SCAN+rVV10": [-0.29, 0.41, 9.9, 10.5, 10.9], "optB88-vdW": [-0.16, 0.5, 8.9, 9.7, 10.2], "RPBE": [-0.2, 0.45, 9.4, 10.1, 10.5], "bonds_at_the_saddle": "C–H 1.62 Å", "log10_prefactor": 14.0}, {"step": "CH2C(O)CHC(C)O* → CH2C(CH)O* + CCO*", "times": "2", "rev-vdW-DF2": [0.13, 0.92, 5.1, 6.7, 7.9], "r²SCAN+rVV10": [0.21, 1.06, 3.6, 5.5, 6.9], "optB88-vdW": [0.12, 0.91, 5.2, 6.8, 8.0], "RPBE": [-0.25, 0.66, 7.9, 9.1, 9.9], "bonds_at_the_saddle": "C–C 1.93 Å", "log10_prefactor": 14.9}, {"step": "CH2C(CH)O* → CH2C(C)O* + H*", "times": "2", "rev-vdW-DF2": [-0.27, 0.37, 10.2, 10.7, 11.1], "r²SCAN+rVV10": [-0.33, 0.36, 10.3, 10.8, 11.2], "optB88-vdW": [-0.23, 0.41, 9.7, 10.3, 10.8], "RPBE": [-0.22, 0.41, 9.7, 10.3, 10.8], "bonds_at_the_saddle": "C–H 1.61 Å", "log10_prefactor": 14.0}, {"step": "CH2C(C)O* → CCO* + CH2*", "times": "2", "rev-vdW-DF2": [-0.27, 0.54, 8.8, 9.7, 10.3], "r²SCAN+rVV10": [-0.24, 0.63, 7.9, 9.0, 9.7], "optB88-vdW": [-0.24, 0.61, 8.1, 9.1, 9.8], "RPBE": [-0.49, 0.41, 10.3, 10.9, 11.3], "bonds_at_the_saddle": "C–C 1.91 Å", "log10_prefactor": 14.5}, {"step": "CCO* → CO* + C*", "times": "4", "rev-vdW-DF2": [-0.63, 0.38, 9.0, 9.6, 10.0], "r²SCAN+rVV10": [-0.81, 0.31, 9.7, 10.2, 10.6], "optB88-vdW": [-0.62, 0.43, 8.4, 9.2, 9.7], "RPBE": [-0.59, 0.44, 8.4, 9.1, 9.6], "bonds_at_the_saddle": "C–C 1.76 Å", "log10_prefactor": 13.0}, {"step": "CO* → CO(g)", "times": "6", "rev-vdW-DF2": [2.03, 2.03, -5.3, -1.7, 0.8], "r²SCAN+rVV10": [2.22, 2.22, -7.3, -3.4, -0.6], "optB88-vdW": [1.99, 1.99, -4.8, -1.3, 1.1], "RPBE": [1.65, 1.65, -1.2, 1.7, 3.7], "log10_prefactor": 16.2}, {"step": "CH2* → CH* + H*", "times": "2", "rev-vdW-DF2": [-0.59, 0.07, 12.9, 12.9, 13.0], "r²SCAN+rVV10": [-0.65, 0.06, 13.0, 13.0, 13.0], "optB88-vdW": [-0.57, 0.08, 12.7, 12.8, 12.8], "RPBE": [-0.55, 0.07, 12.8, 12.9, 12.9], "bonds_at_the_saddle": "C–H 1.50 Å", "log10_prefactor": 13.5}, {"step": "CH* + C* → CHC*", "times": "2", "rev-vdW-DF2": [0.3, 1.35, -1.4, 1.1, 2.9], "r²SCAN+rVV10": [0.41, 1.48, -2.8, 0.0, 1.9], "optB88-vdW": [0.32, 1.36, -1.5, 1.1, 2.8], "RPBE": [0.26, 1.31, -0.9, 1.5, 3.2], "bonds_at_the_saddle": "C–C 2.12 Å", "log10_prefactor": 13.0}, {"step": "CHC* → C2* + H*", "times": "2", "rev-vdW-DF2": [0.48, 1.31, 0.7, 2.9, 4.5], "r²SCAN+rVV10": [0.42, 1.31, 0.7, 2.9, 4.5], "optB88-vdW": [0.52, 1.35, 0.3, 2.6, 4.2], "RPBE": [0.55, 1.37, 0.0, 2.4, 4.0], "bonds_at_the_saddle": "C–H 1.60 Å", "log10_prefactor": 14.4}, {"step": "2 H* → H2*, with no saddle by assumption", "times": "7", "note": "Many starts of H2* fell apart as they relaxed on the learned potential PET-MAD, so the simulation lets it split and rejoin with no saddle, beside any path that has one. DFT didn't test that.", "reaction_energy_eV": {"rev-vdW-DF2": 0.71, "r²SCAN+rVV10": 0.77, "optB88-vdW": 0.67, "RPBE": 0.66}}, {"step": "H2* → H2(g)", "times": "7", "rev-vdW-DF2": [0.52, 0.52, 9.1, 9.9, 10.5], "r²SCAN+rVV10": [0.69, 0.69, 7.3, 8.5, 9.3], "optB88-vdW": [0.44, 0.44, 9.9, 10.6, 11.1], "RPBE": [0.28, 0.28, 11.6, 12.0, 12.3], "log10_prefactor": 14.5}, {"step": "Ru* → Ru(s)", "reaction_energy_eV": {"rev-vdW-DF2": -1.34, "r²SCAN+rVV10": -1.37, "optB88-vdW": -1.26, "RPBE": -1.24}}]}, {"dose": "NH3", "sum": "6 NH3(g) + 2 C2* + 2 C* → 6 HCN(g) + 6 H2(g)", "steps": [{"step": "NH3(g) → NH3*", "times": "6", "rev-vdW-DF2": [-1.19, 0.0, 5.3, 5.2, 5.2], "r²SCAN+rVV10": [-1.3, 0.0, 5.3, 5.2, 5.2], "optB88-vdW": [-1.17, 0.0, 5.3, 5.2, 5.2], "RPBE": [-0.64, 0.0, 5.3, 5.2, 5.2]}, {"step": "NH3* → NH2* + H*", "times": "6", "rev-vdW-DF2": [-0.18, 1.21, 1.0, 3.0, 4.4], "r²SCAN+rVV10": [-0.24, 1.24, 0.7, 2.8, 4.2], "optB88-vdW": [-0.12, 1.27, 0.4, 2.5, 3.9], "RPBE": [-0.01, 1.36, -0.6, 1.7, 3.2], "bonds_at_the_saddle": "N–H 1.42 Å", "log10_prefactor": 13.7}, {"step": "NH2* → NH* + H*", "times": "6", "rev-vdW-DF2": [-0.68, 0.69, 7.2, 8.2, 9.0], "r²SCAN+rVV10": [-0.77, 0.69, 7.2, 8.2, 9.0], "optB88-vdW": [-0.62, 0.75, 6.6, 7.7, 8.5], "RPBE": [-0.55, 0.79, 6.1, 7.3, 8.2], "bonds_at_the_saddle": "N–H 1.36 Å", "log10_prefactor": 14.3}, {"step": "NH* → H* + N*", "times": "6", "rev-vdW-DF2": [-0.18, 1.07, 3.3, 5.1, 6.3], "r²SCAN+rVV10": [-0.25, 1.1, 3.0, 4.8, 6.1], "optB88-vdW": [-0.13, 1.12, 2.9, 4.7, 6.0], "RPBE": [-0.15, 1.09, 3.2, 5.0, 6.2], "bonds_at_the_saddle": "N–H 1.44 Å", "log10_prefactor": 14.5}, {"step": "C2* + H* → CHC*", "times": "2", "rev-vdW-DF2": [-0.48, 0.82, 4.7, 6.3, 7.4], "r²SCAN+rVV10": [-0.42, 0.89, 4.1, 5.7, 6.9], "optB88-vdW": [-0.52, 0.83, 4.7, 6.3, 7.3], "RPBE": [-0.55, 0.82, 4.8, 6.3, 7.4], "bonds_at_the_saddle": "C–H 1.60 Å", "log10_prefactor": 13.5}, {"step": "CHC* → CH* + C*", "times": "2", "rev-vdW-DF2": [-0.3, 1.04, 2.1, 3.9, 5.3], "r²SCAN+rVV10": [-0.41, 1.07, 1.8, 3.7, 5.1], "optB88-vdW": [-0.32, 1.03, 2.2, 4.0, 5.4], "RPBE": [-0.26, 1.05, 2.0, 3.9, 5.2], "bonds_at_the_saddle": "C–C 2.12 Å", "log10_prefactor": 13.1}, {"step": "CH* → C* + H*", "times": "2", "rev-vdW-DF2": [0.05, 0.84, 5.2, 6.6, 7.6], "r²SCAN+rVV10": [-0.04, 0.82, 5.4, 6.8, 7.8], "optB88-vdW": [0.11, 0.9, 4.6, 6.1, 7.2], "RPBE": [0.12, 0.9, 4.7, 6.2, 7.2], "bonds_at_the_saddle": "C–H 1.62 Å", "log10_prefactor": 14.1}, {"step": "C* + N* → CN*", "times": "6", "rev-vdW-DF2": [0.95, 2.32, -10.8, -6.6, -3.6], "r²SCAN+rVV10": [1.06, 2.52, -13.0, -8.4, -5.1], "optB88-vdW": [0.9, 2.32, -10.9, -6.6, -3.6], "RPBE": [0.79, 2.24, -10.0, -5.8, -2.9], "bonds_at_the_saddle": "C–N 1.90 Å", "log10_prefactor": 13.8}, {"step": "CN* + H* → HCN*", "times": "6", "rev-vdW-DF2": [0.1, 0.85, 4.3, 5.9, 7.0], "r²SCAN+rVV10": [0.2, 0.9, 3.7, 5.4, 6.6], "optB88-vdW": [0.11, 0.86, 4.2, 5.8, 6.9], "RPBE": [0.16, 0.84, 4.4, 6.0, 7.1], "bonds_at_the_saddle": "C–H 1.47 Å", "log10_prefactor": 13.4}, {"step": "HCN* → HCN(g)", "times": "6", "rev-vdW-DF2": [2.05, 2.05, -4.6, -0.9, 1.7], "r²SCAN+rVV10": [2.3, 2.3, -7.3, -3.1, -0.2], "optB88-vdW": [1.86, 1.86, -2.7, 0.7, 3.1], "RPBE": [1.21, 1.21, 4.3, 6.4, 8.0], "log10_prefactor": 17.1}, {"step": "2 H* → H2*, with no saddle by assumption", "times": "6", "values": "as above"}, {"step": "H2* → H2(g)", "times": "6", "values": "as above"}]}]}, "competing_reactions": {"fastest_steps_of_each_reactant_and_ligand": {"Ru(acac)2(CO)2*": [{"step": "Ru(acac)2(CO)2* → Ru(CH3C(O)CHC(CH2)O)(acac)(CO)2* + H*", "values": "as above"}, {"step": "Ru(acac)2(CO)2* → Ru(acac)2(CO)* + CO*", "rev-vdW-DF2": [-1.41, 0.1, 11.3, 11.6, 11.8], "r²SCAN+rVV10": [-1.51, 0.24, 9.8, 10.4, 10.8], "optB88-vdW": [-1.33, 0.02, 12.2, 12.3, 12.4], "RPBE": [-0.73, 0.04, 12.0, 12.2, 12.3], "bonds_at_the_saddle": "Ru–C 2.38 Å", "log10_prefactor": 12.5}, {"step": "Ru(acac)2(CO)2* → Ru(acac)(CO)2* + acac*", "note": "Its top is the highest of several saddles.", "rev-vdW-DF2": [-1.73, 0.7, 5.7, 7.0, 8.0], "r²SCAN+rVV10": [-1.67, 0.76, 5.0, 6.5, 7.6], "optB88-vdW": [-1.52, 0.62, 6.5, 7.7, 8.6], "RPBE": [-0.88, 0.78, 4.8, 6.3, 7.4], "bonds_at_the_saddle": "Ru–O 2.09 Å", "log10_prefactor": 13.2}, {"step": "Ru(acac)2(CO)2* → Ru(acac)2(CO)2(g)", "rev-vdW-DF2": [2.88, 2.88, -10.0, -4.5, -0.7], "r²SCAN+rVV10": [3.7, 3.7, -18.8, -11.7, -6.8], "optB88-vdW": [2.76, 2.76, -8.8, -3.5, 0.2], "RPBE": [-0.52, 0.0, 13.0, 13.1, 13.1], "log10_prefactor": 20.8}], "NH3*": [{"step": "NH3* → NH3(g)", "rev-vdW-DF2": [1.19, 1.19, 3.7, 5.6, 7.0], "r²SCAN+rVV10": [1.3, 1.3, 2.4, 4.6, 6.1], "optB88-vdW": [1.17, 1.17, 3.9, 5.8, 7.2], "RPBE": [0.64, 0.64, 9.5, 10.4, 11.1], "log10_prefactor": 16.1}, {"step": "acac* + NH3* → Hacac* + NH2*", "rev-vdW-DF2": [0.41, 1.04, 1.7, 3.4, 4.7], "r²SCAN+rVV10": [0.44, 1.08, 1.2, 3.1, 4.4], "optB88-vdW": [0.43, 1.03, 1.7, 3.5, 4.8], "RPBE": [0.47, 1.14, 0.6, 2.6, 4.0], "bonds_at_the_saddle": "N–H 1.87 Å, O–H 1.01 Å", "log10_prefactor": 12.6}, {"step": "NH3* + O* → NH2* + OH*", "rev-vdW-DF2": [0.55, 1.15, 1.0, 3.0, 4.4], "r²SCAN+rVV10": [0.57, 1.22, 0.3, 2.4, 3.9], "optB88-vdW": [0.58, 1.14, 1.1, 3.1, 4.5], "RPBE": [0.66, 1.13, 1.2, 3.2, 4.6], "bonds_at_the_saddle": "N–H 2.07 Å, H–O 0.99 Å", "log10_prefactor": 13.1}, {"step": "NH3* → NH2* + H*", "values": "as above"}], "H2*": [{"step": "H2* → 2 H*", "rev-vdW-DF2": [-0.71, 0.04, 13.0, 13.1, 13.1], "r²SCAN+rVV10": [-0.77, 0.02, 13.0, 13.1, 13.1], "optB88-vdW": [-0.67, 0.05, 13.0, 13.1, 13.1], "RPBE": [-0.66, 0.04, 13.0, 13.1, 13.1], "bonds_at_the_saddle": "H–H 1.18 Å", "log10_prefactor": 13.4}, {"step": "H2* → H2(g)", "values": "as above"}], "acac*": [{"step": "acac* → CH3C(O)CHC(CH2)O* + H*", "rev-vdW-DF2": [-0.54, 0.24, 12.0, 12.2, 12.4], "r²SCAN+rVV10": [-0.72, 0.12, 13.0, 13.1, 13.1], "optB88-vdW": [-0.45, 0.34, 11.0, 11.4, 11.7], "RPBE": [-0.41, 0.34, 11.0, 11.4, 11.7], "bonds_at_the_saddle": "C–H 1.43 Å", "log10_prefactor": 14.4}, {"step": "acac* + NH3* → Hacac* + NH2*", "values": "as above"}], "CO*": [{"step": "CO* → CO(g)", "values": "as above"}, {"step": "CO* → C* + O*", "rev-vdW-DF2": [-0.25, 2.03, -8.7, -5.1, -2.5], "r²SCAN+rVV10": [-0.44, 2.07, -9.1, -5.4, -2.8], "optB88-vdW": [-0.18, 2.13, -9.8, -5.9, -3.2], "RPBE": [0.21, 2.42, -12.9, -8.5, -5.4], "bonds_at_the_saddle": "C–O 1.77 Å", "log10_prefactor": 12.8}]}, "the_precursor_alone": {"about": "One dose and purge of the precursor on the clean face at 400 °C, in rev-vdW-DF2's simulation.", "gases_given_off_less_taken_up_per_nm2": {"H2(g)": 13, "CO(g)": 11, "Ru(acac)2(CO)2(g)": -1.9}, "left_on_each_nm2": {"C2*": 5.2, "C*": 0.55, "CHC*": 0.12, "CH*": 0.067}, "one_of_its_routes": "Ru(acac)2(CO)2(g) → Ru(s) + 6 CO(g) + 7 H2(g) + 3 C2*", "steps": [{"step": "Ru(acac)2(CO)2(g) → Ru(acac)2(CO)2*", "values": "as above"}, {"step": "Ru(acac)2(CO)2* → Ru(CH3C(O)CHC(CH2)O)(acac)(CO)2* + H*", "values": "as above"}, {"step": "Ru(CH3C(O)CHC(CH2)O)(acac)(CO)2* → Ru(acac)(CO)2* + CH3C(O)CHC(CH2)O*", "values": "as above"}, {"step": "Ru(acac)(CO)2* → Ru(acac)(CO)* + CO*", "values": "as above"}, {"step": "Ru(acac)(CO)* → Ru(acac)* + CO*", "values": "as above"}, {"step": "Ru(acac)* → Ru(CH3C(O)CHC(CH2)O)* + H*", "values": "as above"}, {"step": "Ru(CH3C(O)CHC(CH2)O)* → Ru* + CH3C(O)CHC(CH2)O*", "values": "as above"}, {"step": "CH3C(O)CHC(CH2)O* → CH2C(O)CHC(CH2)O* + H*", "times": "2", "values": "as above"}, {"step": "CH2C(O)CHC(CH2)O* → CH2C(O)CHC(CH)O* + H*", "times": "2", "values": "as above"}, {"step": "CH2C(O)CHC(CH)O* → CH2C(O)CHC(C)O* + H*", "times": "2", "values": "as above"}, {"step": "CH2C(O)CHC(C)O* → CH2C(CH)O* + CCO*", "times": "2", "values": "as above"}, {"step": "CH2C(CH)O* → CH2C(C)O* + H*", "times": "2", "values": "as above"}, {"step": "CH2C(C)O* → CCO* + CH2*", "times": "2", "values": "as above"}, {"step": "CCO* → CO* + C*", "times": "4", "values": "as above"}, {"step": "CO* → CO(g)", "times": "6", "values": "as above"}, {"step": "CH2* → CH* + H*", "times": "2", "values": "as above"}, {"step": "Ru* → Ru(s)", "values": "as above"}, {"step": "CH* + C* → CHC*", "times": "3", "values": "as above"}, {"step": "CHC* → C2* + H*", "times": "3", "values": "as above"}, {"step": "C* + H* → CH*", "rev-vdW-DF2": [-0.05, 0.79, 4.9, 6.4, 7.5], "r²SCAN+rVV10": [0.04, 0.86, 4.2, 5.8, 7.0], "optB88-vdW": [-0.11, 0.79, 5.0, 6.4, 7.5], "RPBE": [-0.12, 0.78, 5.1, 6.6, 7.6], "bonds_at_the_saddle": "C–H 1.62 Å", "log10_prefactor": 13.4}, {"step": "2 H* → H2*, with no saddle by assumption", "times": "7", "values": "as above"}, {"step": "H2* → H2(g)", "times": "7", "values": "as above"}]}, "by_thermodynamics": {"about": "Each reactant's most favourable overall reaction by itself or with the film, whatever its rate, among the calculated solids and this network's gases, by rev-vdW-DF2's free energy at 300 °C.", "Ru(acac)2(CO)2": {"reaction": "Ru(acac)2(CO)2(g) → Ru(s) + 11/2 C(s) + 3 CO2(g) + 7/2 CH4(g)", "electronic energy, and free energy at 200, 300 and 400 °C with each gas at 1 bar, in eV": {"rev-vdW-DF2": [-3.04, -6.67, -7.35, -8.02], "r²SCAN+rVV10": [-2.85, -6.47, -7.16, -7.82], "optB88-vdW": [-2.87, -6.49, -7.18, -7.85], "RPBE": [-3.36, -6.99, -7.67, -8.34]}, "agreement": "The functionals agree on the sign at 300 °C, where they differ by up to 0.51 eV, or 7% of its mean size."}, "NH3": {"reaction": "NH3(g) → 3/2 H2(g) + 1/2 N2(g)", "electronic energy, and free energy at 200, 300 and 400 °C with each gas at 1 bar, in eV": {"rev-vdW-DF2": [0.84, -0.01, -0.12, -0.24], "r²SCAN+rVV10": [0.99, 0.14, 0.03, -0.09], "optB88-vdW": [0.77, -0.08, -0.19, -0.31], "RPBE": [0.8, -0.05, -0.16, -0.28]}, "agreement": "The functionals disagree on the sign at 300 °C, where they differ by up to 0.22 eV, or 176% of its mean size."}, "H2": "none"}, "decomposition_in_the_gas": {"method": "Single points in Gaussian bases in our DFT code, on PBE0-D3(BJ) structures, for the single steps that a search with the learned potential OrbMol-v2 found likeliest. Saddles have transition-state theory's rates, and bonds that break without one a ceiling, from rejoining at every collision. The rates are for 10 Pa of the vapour in 100 Pa of N2, and are forward ones alone, so less is lost where the products rejoin. Surfaces, chains and routes of several steps aren't counted, and can be far faster. Against 5 measured rates of silanes' and aluminium alkyls' eliminations at high pressure, the rates were off by a mean factor of 18.1 in ωB97M-V, 19.8 in PBE0-D3(BJ) and 86.0 in r²SCAN-D4. As free-energy barriers, in ωB97M-V, 8 differences between them of over 0.2 eV (0.68 on average) were 29% off, and 100% had the right sign. So ωB97M-V missed our pass mark (tenfold, with differences under 50% off and 85% right in sign). No transition metal's rate was checked, nor the slowing at low pressure. These rates aren't in the simulation.", "Ru(acac)2(CO)2": {"fastest_at_400_°C": "Ru(acac)2(CO)2 → Ru(acac)2(CO) + CO", "log10 of a ceiling on the calculated channels' forward rate per second at 200, 300 and 400 °C": {"ωB97M-V": [0.8, 3.8, 5.8], "PBE0-D3(BJ)": [-1.2, 2.2, 4.5], "r²SCAN-D4": [-3.8, 0.0, 2.6], "ωB97M(2)": [-1.1, 2.2, 4.6], "CCSD(T)": [-0.4, 2.8, 5.1]}}, "NH3": {"fastest_at_400_°C": "NH3 → NH2 + H", "log10 of a ceiling on the calculated channels' forward rate per second at 200, 300 and 400 °C": {"ωB97M-V": [-38.2, -29.6, -23.6], "PBE0-D3(BJ)": [-36.8, -28.6, -22.7], "r²SCAN-D4": [-36.3, -28.1, -22.3], "ωB97M(2)": [-38.4, -29.8, -23.8], "CCSD(T)": [-37.9, -29.4, -23.5]}}, "H2": {"fastest_at_400_°C": "H2 → 2 H", "log10 of a ceiling on the calculated channels' forward rate per second at 200, 300 and 400 °C": {"ωB97M-V": [-39.8, -31.6, -25.8], "PBE0-D3(BJ)": [-38.0, -30.1, -24.5], "r²SCAN-D4": [-39.4, -31.3, -25.6], "ωB97M(2)": [-39.8, -31.6, -25.8], "CCSD(T)": [-40.2, -31.9, -26.1]}}}}, "simulated_growth": {"about": "Simulated every 25 °C. Growth is the metal's atoms a nm² in the last cycle, and counts from 0.15. It's unlimited, as in chemical vapour deposition, if it's over 30 or if a dose of the precursor by itself still deposits over a quarter as much after 200 to 1,900 s of it, on the shared steps, which lack any traps or routes that this cycle's add. That deposit may then still be changing, by tenfold or more. What one reactant deposits otherwise is named at about that share, and etching is a net loss of the metal. Such rates assume an endless supply of gas. Self-limited growth needn't be saturated, since the cycle may clear the residues that stop a reactant by itself. A window is where growth is self-limited, the metal's share of the deposit is within 9 at.% of the film's, the precursor doesn't go on depositing with its residues, and no foreign solid is named. One is named only if it's favoured at the end of every dose (in unlimited growth, of the precursor's), among the elements and the incomplete set of compounds, nearly all binary, that were calculated. The face also has to hold over one atom a nm² of each of its foreign elements, even if only in whole ligands, so a solid may be favoured within a window too. Of several, the one that gains most for each of its atoms is named, though another may be more stable. All four functionals put every checked deposition from a halide, a carbonyl or RuO4 too far uphill, by about half of its enthalpy's mean size, so a lack of growth, or etching, may be false even where they agree.", "doubt": "The precursor's carbon has no sink in the model's main runs, so any that stays shuts the face, and limits the growth by assumption. A lack of deposition by the precursor alone, or a window's upper end, is therefore no sign that it's stable. In the other limit, if its carbon can also become graphite with no barrier, which may be too easy, the precursor alone first goes on depositing at 175 °C in rev-vdW-DF2. Only bare C atoms and chains become graphite, so any other fragments can jam the face, and delay that by over 100 K. Whether rev-vdW-DF2 has a window rests on which adsorbates are assumed to crowd each other.", "rev-vdW-DF2": {"outcomes": {"50 to 150 °C": "no growth of Ru, with solid C favoured", "175 to 350 °C": "self-limited growth, with solid C favoured", "375 to 650 °C": "self-limited growth"}, "°C": [100, 150, 200, 250, 300, 350, 400], "Ru in a cycle": [0.0089, 0.047, 0.37, 0.47, 0.71, 1.3, 1.9], "Ru from the precursor alone, with no sink for its carbon": [0, 0, 0, 0, 0, 0, 0], "Ru from the precursor alone, if its residues can form solids, and its carbon graphite, with no barrier": [0, 0.061, 2.5, 49, 460, 2900, 14000], "C left in broken ligands by its first dose": [12, 14, 18, 14, 12, 12, 11], "at_150_°C_where_the_cycles_give_no_growth": {"left_on_each_nm2": {"CH*": 12, "N*": 6.7, "H*": 0.78, "NH*": 0.76}, "most_limiting_step": "CH3* + H* → CH4*, in the dose and purge of H2. Its barrier on the bare face is 1.16 eV. Made ten times faster both ways, it raises the growth a few cycles later from 0.047 to 0.27, the most of 20 tried that pile up no residue. Over the last 20 of 200 more cycles the mean growth is 0.28 with that haste, and 0.047 without."}}, "r²SCAN+rVV10": {"outcomes": {"50 to 125 °C": "no growth of Ru, with solid C favoured", "150 to 275 °C": "self-limited growth, with solid C favoured", "300 to 650 °C": "self-limited growth"}, "°C": [100, 150, 200, 250, 300, 350, 400], "Ru in a cycle": [0.0095, 0.24, 0.51, 1.0, 1.4, 1.6, 1.7], "Ru from the precursor alone, with no sink for its carbon": [0, 0, 0, 0, 0, 0, 0], "Ru from the precursor alone, if its residues can form solids, and its carbon graphite, with no barrier": [0, 0.011, 0.47, 11, 160, 1400, 8300], "C left in broken ligands by its first dose": [13, 12, 16, 16, 12, 12, 12], "at_125_°C_where_the_cycles_give_no_growth": {"left_on_each_nm2": {"H*": 8.9, "CH*": 6.5, "NH*": 5.6, "CO*": 5.2}}}, "optB88-vdW": {"outcomes": {"50 to 150 °C": "no growth of Ru, with solid C favoured", "175 to 350 °C": "self-limited growth, with solid C favoured", "375 to 650 °C": "self-limited growth"}, "°C": [100, 150, 200, 250, 300, 350, 400], "Ru in a cycle": [0.025, 0.095, 0.41, 0.56, 1.1, 1.4, 2.0], "Ru from the precursor alone, with no sink for its carbon": [0, 0, 0, 0, 0, 0, 0], "Ru from the precursor alone, if its residues can form solids, and its carbon graphite, with no barrier": [0, 0.21, 8.0, 130, 960, 4900, 22000], "C left in broken ligands by its first dose": [12, 15, 17, 12, 12, 11, 11], "at_150_°C_where_the_cycles_give_no_growth": {"left_on_each_nm2": {"CH*": 10, "N*": 6.7, "CCO*": 0.73, "NH*": 0.53}, "most_limiting_step": "CH3* + H* → CH4*, in the dose and purge of H2. Its barrier on the bare face is 1.06 eV. Made ten times faster both ways, it raises the growth a few cycles later from 0.095 to 0.51, the most of 20 tried that pile up no residue. Over the last 20 of 200 more cycles the mean growth is 0.51 with that haste, and 0.095 without."}}, "RPBE": {"outcomes": {"50 to 650 °C": "no growth of Ru"}, "°C": [100, 150, 200, 250, 300, 350, 400], "Ru in a cycle": [0, 0, 0, 0, 0, 0, 0], "Ru from the precursor alone, with no sink for its carbon": [0, 0, 0, 0, 0, 0, 0], "Ru from the precursor alone, if its residues can form solids, and its carbon graphite, with no barrier": [0, 0, 0, 0, 0, 0, 0], "C left in broken ligands by its first dose": [0, 0, 0, 0, 0, 0, 0], "at_400_°C_where_the_cycles_give_no_growth": {"left_on_each_nm2": {"N*": 4.1}, "most_limiting_step": "Ru(acac)2(CO)2* → Ru(CH3C(O)CHC(CH2)O)(acac)(CO)2* + H*, in the dose and purge of Ru(acac)2(CO)2. Its barrier on the bare face is 0.06 eV. Made ten times faster both ways, it raises the growth a few cycles later from 1.2e-07 to 2.2e-07, the most of 40 tried that pile up no residue. Over the last 20 of 200 more cycles the mean growth is 2.2e-07 with that haste, and 1.2e-07 without."}}, "rev-vdW-DF2, if every adsorbate crowds every other": {"50 to 175 °C": "no growth of Ru, with solid C favoured", "200 to 225 °C": "self-limited growth, with solid C favoured", "250 to 350 °C": "no growth of Ru", "375 to 475 °C": "self-limited growth, with solid C favoured", "500 to 650 °C": "self-limited growth"}}, "one_simulated_cycle": {"about": "Cycle 4 of rev-vdW-DF2's simulation at 400 °C, on each nm². Only the largest amounts are given.", "doses": [{"dose": "Ru(acac)2(CO)2", "gases_given_off_less_taken_up": {"H2(g)": 13, "CO(g)": 12, "Ru(acac)2(CO)2(g)": -1.9, "HCN(g)": 0.99}, "left_after_its_purge": {"C2*": 4.9, "N*": 4.3, "C*": 0.95, "CN*": 0.082}}, {"dose": "NH3", "gases_given_off_less_taken_up": {"H2(g)": 18, "NH3(g)": -14, "HCN(g)": 7.0, "N2(g)": 0.53}, "left_after_its_purge": {"N*": 6.8, "CN*": 3.8}}, {"dose": "H2", "gases_given_off_less_taken_up": {"H2(g)": -4.3, "HCN(g)": 3.6, "NH3(g)": 1.6, "N2(g)": 0.013, "CH4(g)": 0.01}, "left_after_its_purge": {"N*": 5.3, "C*": 0.12, "CN*": 0.071}}]}, "simulated_window_up_to_400_°C": {"rev-vdW-DF2": "375 to 400 °C", "r²SCAN+rVV10": "300 to 400 °C", "optB88-vdW": "375 to 400 °C", "RPBE": "none", "agreement": "The functionals disagree on whether there is one.", "rev-vdW-DF2, if every adsorbate crowds every other": "none", "what the precursor's own deposition leaves of each window if its carbon can also become graphite with no barrier": {"rev-vdW-DF2": "none", "r²SCAN+rVV10": "none", "optB88-vdW": "none"}, "caveat": "Within rev-vdW-DF2's window, a long dose of the precursor by itself favours solid C. It might go on decomposing on that solid, which the model can't show, so a real window may end far lower.", "solids_within_a_cycle": "At 400 °C rev-vdW-DF2 favours solid C after Ru(acac)2(CO)2, by 0.91 eV an atom. The model keeps such atoms on top, for another dose to remove, so a real film may be less pure, or that solid.", "self-limited growth, without the window's other conditions": {"rev-vdW-DF2": "175 to 400 °C", "r²SCAN+rVV10": "150 to 400 °C", "optB88-vdW": "175 to 400 °C", "RPBE": "none"}}}